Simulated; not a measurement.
{"formula": "LiYCu2As2", "space_group": "P-3m1", "property": "plasma frequency and Fermi velocity", "method": {"name": "r²SCAN", "program": "The DFT code and BoltzTraP2 26.3.1", "known_error": "In our tests on 28 metals, its plasma frequencies missed the measured ones by 13% in the median and were mostly too high, most of all in the magnets Fe and FeSn, at 1.7 and 2.6 times the measured."}, "notes": ["BoltzTraP2 interpolated the bands from 1785 irreducible k-points. The sums over the Fermi surface are at 300 K, without spin–orbit coupling. The plasma frequency is Drude's, unscreened. All electrons are taken to have one mean free path λ, which isn't calculated. Correlations that make electrons heavier are left out."], "values": {"plasma_frequency_eV": 1.58, "rms_fermi_velocity_1e5_m_per_s": 5.75, "resistivity_times_mean_free_path_1e-16_ohm_m2": 117, "lowest_plasma_frequency_eV": 1.56, "highest_plasma_frequency_eV": 1.61, "resistivity_times_mean_free_path_along_best_axis_1e-16_ohm_m2": 112, "resistivity_times_mean_free_path_along_worst_axis_1e-16_ohm_m2": 120}, "structure": {"cell": {"a": 4.105, "c": 6.739}, "sites": [["Li", "1a", 0, 0, 0], ["Y", "1b", 0, 0, 0.5], ["Cu", "2d", "1/3", "2/3", 0.1657], ["As", "2d", "1/3", "2/3", 0.7597]], "relaxed_in": "r²SCAN", "starting_structure": "a calculated one, made by putting other elements into a structure from the Materials Project or the Crystallography Open Database and relaxing it with the learned potential PET-OMat"}, "ground_state": {"method": "r²SCAN", "program": "dft", "energy_above_hull_meV_per_atom": 4, "magnetic_order": "none"}, "notes_on_the_results": {"notes": ["The plasma frequency is 1.56 eV in the ab plane and 1.61 along c, with a root mean square of 1.58. On their own k-mesh, these sums have 0.047 states per eV and atom at the Fermi level.", "The resistivity times λ is 120 × 10⁻¹⁶ Ω m² in the ab plane and 112 along c, with a harmonic mean of 117."]}, "run_times": {"this_property": ["r²SCAN single point with band energies, 5 runs (6 atoms, 450 k-points): from 15 s (bands at 94 k-points) to 33 s (bands at 320 k-points) on 4 vCPUs (Intel Xeon), summing to 2.1 min.", "r²SCAN single point with band energies, 2 runs (6 atoms, 450 k-points): 12 s (bands at 656 k-points) and 17 s (bands at 1,785 k-points) on 16 vCPUs (Intel Xeon).", "BoltzTraP2, band interpolation and Boltzmann transport, 4 runs (6 atoms, 4 bands): from 4 s (94 irreducible k-points) to 16 s (1,785 irreducible k-points) on 4 vCPUs (Intel Xeon), summing to 30 s.", "Together these used 18 vCPU-minutes."]}}